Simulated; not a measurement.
{"formula": "Mg(NH3)2Cl2", "space_group": "C2/m", "property": "point defect", "of": {"defect": "Al on Mg's site"}, "method": {"name": "HSE06 supercell at one k-point, with the atoms held where r²SCAN+rVV10 left them after a search in PBEsol, and corrected for its size", "program": "VASP 6.6.1, with our DFT code for the band gap and the permittivities, and pydefect 0.10.1 for the correction"}, "notes": ["Charges from +1 to −1 were calculated, in a supercell of 88 atoms whose images lie 10.9 Å apart. There, at one mean-value k-point, away from Γ, VASP relaxed twelve defect structures with PBEsol, and then, with r²SCAN+rVV10, the best at each charge that the defect held. A relaxation stops, often at its first step in the second functional, once it is predicted to gain under 4 meV more in the first or 8 meV in the second, and that gain is counted. One that runs out of steps may have up to 50 meV left. The size correction (after Kumagai and Oba) uses a static permittivity of 4.0 to 5.5 by axis.", "Only the nearest neighbours are listed, so longer bonds may be left out.", "The remaining notes are on the crystal's structure and ground state.", "The gap in r²SCAN+rVV10 is typically 20 to 30% too narrow, by our tests."], "caution": "Some of these results are doubtful; see the notes after them.", "values": {"host_band_gap_eV": 6.37, "stable_charges": null, "transition_levels": [{"charges": "+1/-1", "above_valence_band_eV": null, "below_conduction_band_eV": null}]}, "structure": {"cell": {"a": 8.066, "b": 8.049, "c": 3.724, "beta": 90.97}, "sites": [["Mg", "2a", 0, 0, 0], ["N", "4i", 0.2654, 0, 0.0079], ["H", "4i", 0.316, 0, 0.7599], ["H", "8j", 0.1851, 0.3989, 0.8645], ["Cl", "4h", 0, 0.2162, 0.5]], "relaxed_in": "r²SCAN+rVV10", "starting_structure": "a calculated one from the Materials Project"}, "ground_state": {"method": "r²SCAN+rVV10", "program": "our DFT code", "energy_above_hull_meV_per_atom": 0, "magnetic_order": "none"}, "notes_on_the_results": {"notes": ["The perfect crystal gains by a distortion that a defect or a carrier set off in another calculation, so it is probably unstable at 0 K, and these numbers are for the undistorted form.", "VASP then ran HSE06 on three of the defect's structures and on the perfect cell, with the atoms held. Those are the states that were stable in r²SCAN or might become so, and the hybrid hasn't tested any other charge. The valence-band top is the perfect cell's highest level, moved by r²SCAN's step from its k-point to the true top, and the gap of 6.4 eV is HSE06's by our DFT code.", "As the Fermi level rises through the gap, the defect's charge seems to go from +1 to −1. (+1/−1) isn't settled: at a charge of 0, the study in r²SCAN, with self-interaction taken out, traps its electron, and the hybrid binds it less than that study does, and by under 0.6 eV if at all, on a structure from that study. Whatever that state's energy, the charges +1 and −1 cross 5.63 eV above the valence-band top and 0.75 eV below the conduction-band bottom, so the donor level is at least that deep. The charge of −1 may not be stable at all, since the state at a charge of 0 may lie lower.", "Counting from the valence-band top, the study from r²SCAN+rVV10's energies, in the same gap, has (+1/0) at 5.41 eV; (0/−1) unsettled at 5.92 eV. That study's energy at a charge of 0 isn't plain r²SCAN's, whose self-interaction tends to spread a carrier. The trapped electron's energy is taken from its orbital, as calculated in the same structure without that carrier. Not all of that study's levels are settled.", "At a charge of +1, it has 2 N at 1.99 Å and 4 Cl at 2.35 to 2.38 Å, where Mg had 2 N at 2.14 Å and 4 Cl at 2.55 Å. At a charge of −1, it has 1 N at 2.11 Å and 4 Cl at 2.73 to 2.88 Å, where Mg had 2 N at 2.14 Å and 4 Cl at 2.55 Å (of which 1 N is now 3.28 Å away), and lies 0.3 Å off the site, and one N atom has moved 1.4 Å away from the defect's site.", "With self-interaction taken out, the study in r²SCAN traps an electron 0.96 eV from the conduction-band bottom, at a charge of 0. Methods can differ by half an eV or more on such a carrier, even on one structure.", "These further numbers aren't settled. A state at a charge of 0 isn't counted, since a carrier is bound less than in r²SCAN with its self-interaction taken out. If it is counted, then by HSE06's own states, at +1, 0 and −1, the metastable (+1/0) lies 0.26 eV below the conduction-band bottom.", "HSE06 often makes so wide a gap too narrow, by a few tenths of an eV or, in the widest, by over 2 eV, so levels may lie further from one edge or both than is given, and one just inside the true gap may be missed.", "The remaining notes are on the crystal's structure and ground state.", "The crystal's relaxation began in space group C2 with 11 atoms in the primitive cell, and ended within 0.03 Å of the higher symmetry of space group C2/m."], "on_the_method": {"known_error": "Twenty donors' levels were 0.13 eV from measured ones on average, but the eight deeper than 0.1 eV were 0.3 off and the worst 1.2."}}, "run_times": {"this_property": ["Our DFT code, r²SCAN single point, 2 runs (11 atoms): 6 s (72 k-points) and 12 s (320 k-points) on 4 vCPUs (Intel Xeon).", "Our DFT code, r²SCAN single point with band energies, 3 runs (11 atoms): from 7 s (72 k-points, bands at 5 k-points) to 11 s (72 k-points, bands at 151 k-points) on 4 vCPUs (Intel Xeon), summing to 27 s.", "Our DFT code, HSE06 single point (11 atoms, 54 k-points): 15 s on 16 vCPUs (Intel Xeon).", "Our DFT code, r²SCAN DFPT Γ-point phonons, permittivity and Born charges with their ground state (11 atoms, 72 k-points, further k-points of its own for the field's response): 19 s on 16 vCPUs (Intel Xeon).", "pydefect, finite-size charge corrections, 16 runs: 2 to 4 s each on 4 vCPUs, summing to 44 s.", "Its runs, timed or not, include those on the perfect crystal, and the semilocal search for the defect's structures."]}}